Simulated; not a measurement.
{"formula": "Li3Sr2TaN4", "space_group": "Pnnm", "property": "band gap under pressure", "method": {"name": "r²SCAN, from cells of slightly less and more volume with the shape and atoms relaxed, at 0 K", "program": "dft", "known_error": "In our tests of r²SCAN on nine mostly stiff crystals without moments, the gap's dE/d ln V was on average 1.0 eV from the measured one and its dE/dP 7 meV per GPa, though a soft crystal's error per GPa can be many times that."}, "notes": ["The slopes leave out spin–orbit coupling, which can change them.", "The remaining notes are on the crystal's structure and ground state.", "The gap in r²SCAN is typically 20 to 30% too narrow, by our tests."], "caution": "Some of these results are doubtful; see the notes after them.", "structure": {"cell": {"a": 8.683, "b": 8.973, "c": 6.977}, "sites": [["Li", "4g", 0.2043, 0.422, 0], ["Li", "8h", 0.0205, 0.3661, 0.2388], ["Sr", "4e", 0, 0, 0.2607], ["Sr", "4g", 0.2403, 0.7525, 0], ["Ta", "4g", 0.2864, 0.1373, 0], ["N", "4g", 0.0754, 0.2217, 0], ["N", "4g", 0.4534, 0.2827, 0], ["N", "8h", 0.1975, 0.5193, 0.2653]], "relaxed_in": "r²SCAN", "starting_structure": "a calculated one from the Materials Project"}, "values": {"gap_slope_with_pressure_meV_per_GPa": -2.9, "gap_slope_with_log_volume_eV": 0.27, "least_direct_gap_slope_with_log_volume_eV": 0.26, "hydrostatic_bulk_modulus_GPa": 92.7}, "ground_state": {"method": "r²SCAN", "program": "dft", "energy_above_hull_meV_per_atom": 0, "band_gap_eV": 2.55, "band_gap_with_spin_orbit_eV": 2.55, "magnetic_order": "none"}, "notes_on_the_results": {"notes": ["With 2% less and more volume (steps of 0.02 in ln V), and the shape and atoms relaxed, the pressure changes by +1.94 and −1.77 GPa, which is a bulk modulus of 92.7 GPa. Each 1% of volume changes a by 0.27%, b by 0.35% and c by 0.38%.", "The r²SCAN gap changes by −6 meV when squeezed and by +5 meV when stretched, so dE/d ln V is 0.27 eV and dE/dP is −2.9 meV per GPa.", "The gap stays direct, so the least direct gap has nearly the same slope.", "A slope of under 1 eV in the volume is within the method's error, so even its sign is unsure."]}, "run_times": {"this_property": ["r²SCAN relaxation in a fixed cell, 6 runs (40 atoms, 72 k-points): from 20 s to 34 s (both of those: 5 steps) on 16 vCPUs (AMD EPYC), summing to 2.5 min.", "r²SCAN single point with band energies, 3 runs (40 atoms, 16 k-points): from 22 s to 27 s (both of those: bands at 49 k-points) on 16 vCPUs (AMD EPYC), summing to 71 s.", "Together these used 59 vCPU-minutes."]}}